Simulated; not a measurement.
{"formula": "Ba2Au5Sb3", "space_group": "Ibam", "property": "orbital make-up of the electronic states", "method": {"name": "r²SCAN+rVV10, with Löwdin's projections of the states", "program": "our DFT code", "known_error": "In our tests on 61 crystals, our DFT code and VASP agreed within 0.05 eV on a centre and 1 point on a share nine times in ten, but another choice of orbitals often changes a share by 10 to 60% of itself, and typically moves a centre by 0.1 eV, or by 0.3 for an early metal's d and 0.7 for a metal's p."}, "notes": ["Our DFT code projects the states on free atoms' orbitals, made orthogonal by Löwdin's method, and our own script averages over energy, so counts and shares are approximate.", "A shell's centre is the mean energy of the middle 80% of its filled states, over all its element's atoms, and its marks are the means around their 10% and 90% points. Its count includes its share of the bonds, so a formally empty shell has one too.", "Energies are from the Fermi level, and states are counted down to −12 eV, or −17 for Ba 5p, Sb 5s and Sb 5p. A shell may have gaps between its marks, so its centre is a mean and needn't be a level. Weight in a distant band can pull a mark far out, and the centre too.", "Densities of states are of both spins, and are converged to about 5%, except beside narrow peaks and in dips. Those at the Fermi level are averaged over about 0.1 eV, so beside a steep edge they take in its tail.", "The rest of the states lies in shells that aren't named, such as most elements' outer s, or in no orbital, as between the atoms. Most metals' empty p shells aren't projected on, so their neighbours' counts and shares take in part of that weight.", "The empty d shell of Ba is projected on for the shares, and not for the counts.", "The d shell of Ba is wide enough to take in part of the neighbours' states, so its weight at the Fermi level can be too high.", "These states are calculated without spin–orbit coupling, which would split Au 5d, Ba 5p and Sb 5p."], "structure": {"cell": {"a": 11.024, "b": 13.402, "c": 6.919}, "sites": [["Ba", "8j", 0.2399, 0.1276, 0], ["Au", "4a", 0, 0, 0.25], ["Au", "8g", 0, 0.2587, 0.25], ["Au", "8j", 0.1364, 0.3824, 0], ["Sb", "4b", 0.5, 0, 0.25], ["Sb", "8j", 0.1219, 0.8687, 0]], "relaxed_in": "r²SCAN+rVV10", "starting_structure": "a calculated one from the Alexandria database"}, "values": {"filled_shells": {"Ba 5p": {"electrons_per_atom": 6.0, "centre_eV": -13.73, "lower_mark_eV": -13.9, "upper_mark_eV": -13.2}, "Au 5d": {"electrons_per_atom": 9.7, "centre_eV": -4.65, "lower_mark_eV": -5.8, "upper_mark_eV": -3.0}, "Sb 5s": {"electrons_per_atom": 1.8, "centre_eV": -9.64, "lower_mark_eV": -11.1, "upper_mark_eV": -3.0}, "Sb 5p": {"electrons_per_atom": 3.9, "centre_eV": -3.36, "lower_mark_eV": -6.3, "upper_mark_eV": -0.6}}, "states_at_the_fermi_level_per_eV_per_atom": 0.34, "mean_states_per_eV_per_atom_in_ranges_from_the_fermi_level": {"−1.5 to 0 eV": 0.45, "−0.3 to 0 eV": 0.34, "0 to 0.3 eV": 0.41, "0 to 1.5 eV": 0.3}, "shares_at_the_fermi_level_percent": {"Sb 5p": 38, "Ba 5d": 21, "Au 5d": 14, "Sb 5s": 3, "the rest": 24}, "states_at_the_fermi_level_per_eV_per_atom_of_its_element": {"Ba 5d": 0.36, "Au 5d": 0.092, "Sb 5s": 0.033, "Sb 5p": 0.43}}, "ground_state": {"method": "r²SCAN+rVV10", "program": "our DFT code", "energy_above_hull_meV_per_atom": 30, "magnetic_order": "none"}, "notes_on_the_results": {"notes": ["Within 1.5 eV of the Fermi level the density of states, per eV and atom and averaged over about 0.1 eV, is highest (0.58) at −1.05 eV. Within 1.5 eV of the Fermi level it is lowest (0.19) at +0.60 eV."]}, "run_times": {"this_property": ["Our DFT code, r²SCAN+rVV10 single point with density of states, 2 runs (20 atoms, 6×6×6 k-mesh, 11×11×11 k-mesh for the density of states): 2.3 to 3.1 min each on 16 vCPUs (AMD EPYC).", "Of these, the runs added for the analysis of the shells (methods run: r²SCAN+rVV10) used 49 vCPU-minutes.", "Of these, the runs added for the analysis of the Fermi level (methods run: r²SCAN+rVV10) used 37 vCPU-minutes.", "A calculation may also rest on runs that weren't added for it."]}}